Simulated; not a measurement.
{"formula": "C14H16Cu2I2N2S", "space_group": "P-1", "property": "orbital make-up of the electronic states", "method": {"name": "r²SCAN+rVV10, with Löwdin's projections of the states", "program": "our DFT code", "known_error": "In our tests on 61 crystals, our DFT code and VASP agreed within 0.05 eV on a centre and 1 point on a share nine times in ten, but another choice of orbitals often changes a share by 10 to 60% of itself, and typically moves a centre by 0.1 eV, or by 0.3 for an early metal's d and 0.7 for a metal's p."}, "notes": ["Our DFT code projects the states on free atoms' orbitals, made orthogonal by Löwdin's method, and our own script averages over energy, so counts and shares are approximate.", "A shell's centre is the mean energy of the middle 80% of its filled states, over all its element's atoms, and its marks are the means around their 10% and 90% points. Its count includes its share of the bonds, so a formally empty shell has one too.", "What a shell has below the lowest energy that is counted, as in the 2s bands of N, O and F, is left out, so its count can be short.", "Energies are from the valence-band top, and states are counted down to −12 eV. A shell may have gaps between its marks, so its centre is a mean and needn't be a level. Weight in a distant band can pull a mark far out, and the centre too.", "The shares of the highest filled and the lowest empty state are means over any states that are degenerate with them. Those within 0.3 eV can differ, since a flatter band nearby can outweigh that state.", "The rest of the states lies in shells that aren't named, such as most elements' outer s, or in no orbital, as between the atoms. Most metals' empty p shells aren't projected on, so their neighbours' counts and shares take in part of that weight.", "These states are calculated without spin–orbit coupling, which would split I 5p.", "The remaining notes are on the crystal's structure and ground state.", "r²SCAN binds monovalent Cu in halides too weakly against divalent Cu and the metal, by 0.3 to 0.5 eV for each Cu atom in our tests against measurement. So it makes the real CuCl, CuBr and CuI unstable, and halides with less Cu too stable.", "r²SCAN+rVV10 puts Cu's and Ag's filled d levels too high, so such a compound's gap is typically 0.6 to 1.1 eV too narrow, and can close."], "values": {"filled_shells": {"N 2p": {"electrons_per_atom": 3.2, "centre_eV": -5.63, "lower_mark_eV": -9.0, "upper_mark_eV": -3.2}, "H 1s": {"electrons_per_atom": 0.6, "centre_eV": -6.82, "lower_mark_eV": -9.3, "upper_mark_eV": -4.7}, "Cu 3d": {"electrons_per_atom": 9.8, "centre_eV": -1.54, "lower_mark_eV": -3.4, "upper_mark_eV": -0.5}, "C 2p": {"electrons_per_atom": 2.6, "centre_eV": -6.4, "lower_mark_eV": -9.2, "upper_mark_eV": -3.2}, "S 3p": {"electrons_per_atom": 3.8, "centre_eV": -5.01, "lower_mark_eV": -8.1, "upper_mark_eV": -1.5}, "I 5p": {"electrons_per_atom": 5.5, "centre_eV": -2.58, "lower_mark_eV": -4.1, "upper_mark_eV": -0.8}}, "shares_within_0.3_eV_of_the_valence_band_top_percent": {"Cu 3d": 65, "I 5p": 17, "N 2p": 6, "S 3p": 5, "C 2p": 2, "H 1s": 1, "the rest": 5}, "shares_within_0.3_eV_of_the_conduction_band_bottom_percent": {"C 2p": 61, "N 2p": 23, "H 1s": 4, "S 3p": 3, "Cu 3d": 2, "I 5p": 1, "the rest": 6}, "shares_of_the_highest_filled_state_percent": {"Cu 3d": 67, "I 5p": 11, "S 3p": 8, "N 2p": 7, "C 2p": 2, "H 1s": 1, "the rest": 4}, "shares_of_the_lowest_empty_state_percent": {"C 2p": 60, "N 2p": 21, "H 1s": 4, "Cu 3d": 3, "S 3p": 3, "I 5p": 1, "the rest": 7}}, "structure": {"cell": {"a": 9.236, "b": 10.191, "c": 10.195, "alpha": 103.69, "beta": 102.11, "gamma": 102.83}, "sites": [["N", "2i", 0.0698, 0.3883, 0.2911], ["N", "2i", 0.3545, 0.8736, 0.2179], ["H", "2i", 0.0383, 0.7447, 0.1619], ["H", "2i", 0.0437, 0.6121, 0.0148], ["H", "2i", 0.1056, 0.3037, 0.6144], ["H", "2i", 0.1697, 0.7239, 0.493], ["H", "2i", 0.1821, 0.8495, 0.7918], ["H", "2i", 0.2727, 0.5425, 0.7782], ["H", "2i", 0.2558, 0.5196, 0.0908], ["H", "2i", 0.2933, 0.7778, 0.9057], ["H", "2i", 0.2944, 0.9467, 0.5712], ["H", "2i", 0.3071, 0.1852, 0.6602], ["H", "2i", 0.3224, 0.4439, 0.5099], ["H", "2i", 0.3787, 0.4904, 0.3697], ["H", "2i", 0.3858, 0.6251, 0.5212], ["H", "2i", 0.3963, 0.8897, 0.7066], ["H", "2i", 0.4711, 0.905, 0.565], ["H", "2i", 0.4664, 0.4347, 0.7939], ["Cu", "2i", 0.1487, 0.2277, 0.2096], ["Cu", "2i", 0.2549, 0.0234, 0.1809], ["C", "2i", 0.0582, 0.3916, 0.641], ["C", "2i", 0.0824, 0.6302, 0.7621], ["C", "2i", 0.0963, 0.6246, 0.4193], ["C", "2i", 0.1001, 0.7196, 0.0831], ["C", "2i", 0.1499, 0.5221, 0.732], ["C", "2i", 0.1578, 0.5122, 0.3847], ["C", "2i", 0.1762, 0.7752, 0.8538], ["C", "2i", 0.2671, 0.7396, 0.1515], ["C", "2i", 0.3209, 0.5203, 0.4504], ["C", "2i", 0.3281, 0.6264, 0.1457], ["C", "2i", 0.4081, 0.9522, 0.6338], ["C", "2i", 0.4283, 0.2105, 0.715], ["C", "2i", 0.4838, 0.6526, 0.2118], ["C", "2i", 0.4966, 0.1013, 0.7125], ["S", "2i", 0.0811, 0.8436, 0.9825], ["I", "2i", 0.0768, 0.0475, 0.3496], ["I", "2i", 0.387, 0.2398, 0.1134]], "relaxed_in": "r²SCAN+rVV10", "starting_structure": "a measured one from the Crystallography Open Database"}, "ground_state": {"method": "r²SCAN+rVV10", "program": "our DFT code", "energy_above_hull_meV_per_atom": 172, "magnetic_order": "none"}, "run_times": {"this_property": ["Our DFT code, r²SCAN+rVV10 single point with density of states (74 atoms, 3×3×3 k-mesh, 252-point k-mesh for the density of states): 7.7 min on 16 vCPUs (Intel Xeon)."]}}